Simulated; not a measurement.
{"formula": "MgHgZn2Se4", "space_group": "I-42m", "property": "infrared spectrum", "method": {"name": "r²SCAN+rVV10, from the harmonic vibrations at Γ and the Born charges, with the response to a field in r²SCAN", "program": "dft", "known_error": "In our tests of r²SCAN on 200 measured infrared and Raman lines of 41 crystals, half of the frequencies were within 1.6% and nine in ten within 7%, soft ones worst, but no intensity was compared with a measurement."}, "notes": ["By symmetry, the optical modes are 2A1 + 2B1, seen in Raman spectra alone; 4B2 + 6E, seen in both Raman and infrared spectra; and A2, seen in neither.", "Only a few kinds of bond are examined in naming a mode's motion, so it may also stretch others.", "The lines are at their harmonic, transverse frequencies. Stability away from Γ wasn't calculated. Intensities are areas, averaged over directions and for a mole of the formula as it's written. A relative one has the largest as 100, and is null where symmetry forbids the line. Brackets give the direction of the field that is absorbed. Only the main shares of the kinetic energy are given.", "The values leave out spin–orbit coupling.", "The remaining notes are on the crystal's structure and ground state.", "The gap in r²SCAN+rVV10 is typically 20 to 30% too narrow, by our tests.", "With spin–orbit coupling a gap in r²SCAN+rVV10 is usually too narrow, so it needn't be nearer the real one than the gap without."], "caution": "Some of these results are doubtful; see the notes after them.", "values": {"infrared_active_lines": 10, "strongest_line_cm-1": 282, "its_intensity_km_per_mol": 422, "total_intensity_km_per_mol": 1642, "highest_polar_longitudinal_frequency_cm-1": 329, "lines": [{"frequency_cm-1": 41, "symmetry": "E (⊥ c)", "relative_intensity": 2, "raman_active": true, "kinetic_energy": "Hg 49%, Se 26%, Zn 26%"}, {"frequency_cm-1": 53, "symmetry": "B2 (∥ c)", "relative_intensity": 4, "raman_active": true, "kinetic_energy": "Hg 52%, Se 35%"}, {"frequency_cm-1": 75, "symmetry": "B1", "relative_intensity": null, "raman_active": true, "kinetic_energy": "Zn 69%, Se 31%"}, {"frequency_cm-1": 88, "symmetry": "E (⊥ c)", "relative_intensity": 4, "raman_active": true, "kinetic_energy": "Se 55%, Zn 29%"}, {"frequency_cm-1": 151, "symmetry": "E (⊥ c)", "relative_intensity": 41, "raman_active": true, "kinetic_energy": "Se 54%, Zn 27%, Hg 19%"}, {"frequency_cm-1": 168, "symmetry": "A1", "relative_intensity": null, "raman_active": true, "kinetic_energy": "Se 100%"}, {"frequency_cm-1": 174, "symmetry": "B2 (∥ c)", "relative_intensity": 14, "raman_active": true, "kinetic_energy": "Se 73%, Hg 18%"}, {"frequency_cm-1": 177, "symmetry": "A2", "relative_intensity": null, "raman_active": false, "kinetic_energy": "Se 100%", "motion": "stretches Zn–Se"}, {"frequency_cm-1": 187, "symmetry": "A1", "relative_intensity": null, "raman_active": true, "kinetic_energy": "Se 100%"}, {"frequency_cm-1": 193, "symmetry": "E (⊥ c)", "relative_intensity": 27, "raman_active": true, "kinetic_energy": "Zn 55%, Se 42%", "motion": "stretches Zn–Se"}, {"frequency_cm-1": 196, "symmetry": "B2 (∥ c)", "relative_intensity": 62, "raman_active": true, "kinetic_energy": "Zn 73%, Se 27%", "motion": "stretches Zn–Se"}, {"frequency_cm-1": 203, "symmetry": "E (⊥ c)", "relative_intensity": 86, "raman_active": true, "kinetic_energy": "Se 55%, Zn 44%", "motion": "stretches Zn–Se"}, {"frequency_cm-1": 206, "symmetry": "B1", "relative_intensity": null, "raman_active": true, "kinetic_energy": "Se 69%, Zn 31%", "motion": "stretches Zn–Se"}, {"frequency_cm-1": 282, "symmetry": "E (⊥ c)", "relative_intensity": 100, "raman_active": true, "kinetic_energy": "Mg 79%, Se 21%", "motion": "stretches Mg–Se"}, {"frequency_cm-1": 314, "symmetry": "B2 (∥ c)", "relative_intensity": 48, "raman_active": true, "kinetic_energy": "Mg 82%, Se 18%", "motion": "stretches Mg–Se"}]}, "structure": {"cell": {"a": 5.789, "c": 11.845}, "sites": [["Mg", "2a", 0, 0, 0], ["Hg", "2b", 0, 0, 0.5], ["Zn", "4d", 0, 0.5, 0.25], ["Se", "8i", 0.2421, 0.2421, 0.1352]], "relaxed_in": "r²SCAN+rVV10", "starting_structure": "a calculated one from the Alexandria database"}, "ground_state": {"method": "r²SCAN+rVV10", "program": "dft", "energy_above_hull_meV_per_atom": 29, "magnetic_order": "none"}, "notes_on_the_results": {"notes": ["The second strongest line, at 203 cm⁻¹, is 86% as strong as the strongest, so a small error could make them change places.", "The Born charges, as means over directions and each element's atoms, are 1.94 for Mg, 2.55 for Hg, 2.09 for Zn and −2.16 for Se."]}, "run_times": {"this_property": ["r²SCAN+rVV10 finite-difference Γ-point phonons with their ground state (8 atoms, 147 k-points): 79 s on 16 vCPUs (AMD EPYC).", "r²SCAN DFPT permittivity and Born charges with their ground state (8 atoms, 147 k-points, further k-points of its own for the field's response): 34 s on 16 vCPUs (AMD EPYC).", "Together these used 30 vCPU-minutes."]}}